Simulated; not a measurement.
{"property": "binding of a point defect to a dislocation", "host": "GaSb", "host_structure": "zinc-blende", "dislocation": "90° Shockley partial", "burgers_vector": "1/6⟨112⟩, 2.50 Å long", "line": "⟨110⟩", "glide_plane": "{111}", "core": "Sb core", "form": "glide set, with the double-period reconstruction", "defect": "P in place of Ga", "series": ["Substitutes for Ga, and its vacancy, at the 90° Shockley partial (Sb core; double period) in GaSb, by defect", "P in place of Ga at the dislocations of GaSb, by dislocation"], "definition": "The defect's energy in the perfect crystal less that at its best place found at the core, each over the same cell without it, so that a positive value means attraction. The defect is defined by the atoms added and removed, and may take any shape. The main value has the Fermi level at the middle of each method's own gap, and on each side the charge that HSE06 makes stable there, among those found. The cores' own bands keep their filling. The guest has left its site and is bonded to Ga, as when it changes places with a neighbour, both at the core and in the perfect crystal. No start had the guest and that neighbour far apart, which may be lower still.", "cell": "A periodic cell of 576 atoms, 17.3 Å long along the line, has two straight dislocations of opposite sign, joined by a ribbon of intrinsic stacking fault. Each lies 21 Å from the nearest other, and the cell was strained to cancel its mean stress, except along the line. The two cores are chemically unlike, and can carry opposite charges, which shifts each one's electrostatic potential. One dislocation takes the defect.", "method": "Plane-wave PAW DFT in our DFT code, at 0 K, with no vibrations or spin–orbit coupling. Every run has a cutoff of 330 eV (the middle of its fade, and below the program's default for many elements), with our DFT code's larger frozen core for Sb, and Gaussian smearing of 0.01 eV. r²SCAN relaxed the structures, at its own lattice. The values in HSE06 and a dielectric-dependent r²SCAN hybrid (6.4% exact exchange, which is 1/ε∞ in r²SCAN) are single points on those. Each supercell's energy follows our DFT code's search for lower electronic states, magnetic ones included. The reference is a perfect supercell of 576 atoms with the same length along the line. Forces are under 0.02 eV/Å, at the k-point (¼, ¼, ¼). Charged cells have Kumagai and Oba's correction, with r²SCAN's static permittivity (a mean of 16.8), and the two cells are aligned by the potential at the atoms farthest from the cores. A charge counts only where our own test finds its carriers bound to the defect, and not spread through the cell or along a core. A carrier that only a hybrid's own relaxation would trap is missed.", "search": "At the core the learned potential PET-MAD made 65 relaxations, from unlike sites and from random leaps. At each charge of the main search another learned potential relaxed 45 starts. DFT relaxed 62 structures: the lowest of those and some sites picked for their strain or bonding, and at other charges its own lowest and some with a bond opened, and some for their likeness to the crystal's best, and some in which the guest had changed places with a neighbour, on selected bonds only. The perfect crystal was searched likewise, with 17 in DFT, some from such a change of places.", "known_errors": "This kind of calculation missed its small check against measurements. In Si, r²SCAN binds neutral O 44% and neutral B 90% more strongly than measured, and neutral Au 53% more weakly, though measurements average over sites. A weaker check of sites, mostly against images of nitride alloys, passed with 9 of 10: in eight cases in GaN, AlN and diamond (four from one experiment) r²SCAN puts the solute on the observed side of the core, as its size alone would, and in GaN it picks the dislocation that gathers more Al, but not the one that gathers more Mg. Binding energies in other hosts, and the charge levels, are unchecked. In 15 repeats, a cell with 1.8 times the atoms changed r²SCAN's binding by 0.025 eV (3%) on average, and by up to 0.08 eV (20%) for a charged dopant in GaAs. In 5, a longer line changed it by 0.016 eV (1%) on average. In 29 random cases, two searches from different seeds, one twice as wide and neither with exchanges of atoms, gave main values within 0.05 eV in 25. For a vacancy and an interstitial in SiC they differed by 0.6 and 0.7 eV (19 and 66%). In 6 cases the energy at some charge differed by over 0.1 eV, so the other charges and the levels are less sure. On 67 bindings in 14 semiconductors, r²SCAN in VASP differed by 0.024 eV (2%) on average, and at most by 0.18 eV (43%), for Cu in InP. That leaves out five in which VASP ended in another spin state, and those in which it gave no value. In 58 tests of r²SCAN, PBEsol and RPBE on small cells, these settings gave forces within 0.5% of those at 600 eV with the default cores.", "doubts": ["A charged defect's binding here includes the electrostatic potential of a charged line, which depends on the distance to the other core, and in a real crystal on its screening.", "Some of these results are doubtful; see the notes after them."], "charge": {"at_the_core": -2, "in_the_perfect_crystal": 1}, "binding_energy_eV": {"r²SCAN": 1.51, "HSE06": 1.54, "dielectric-dependent r²SCAN hybrid": 1.57}, "agreement": "All find attraction. They span 0.06 eV, or 4% of their mean size.", "by_charge": {"+2": {"r²SCAN at the core": "leaves holes in a band", "r²SCAN in the perfect crystal": "3 Ga + 1 Sb at 2.47–2.60 Å, 0.0 μB, and metastable, as freeing carriers to a band gains 0.05 eV"}, "+1": {"r²SCAN at the core": "3 Ga + 1 Sb at 2.42–2.57 Å, 1.0 μB, and metastable, as freeing carriers to a band gains 0.61 eV", "r²SCAN in the perfect crystal": "3 Ga + 1 Sb at 2.41–2.78 Å, 1.0 μB"}, "0": {"r²SCAN at the core": "2 Ga + 2 Sb at 2.39–2.96 Å, 0.0 μB, and metastable, as freeing carriers to a band gains 0.32 eV", "r²SCAN in the perfect crystal": "3 Ga + 1 Sb at 2.36–2.90 Å, 0.0 μB"}, "−1": {"r²SCAN at the core": "3 Ga + 1 Sb at 2.40–2.63 Å, 1.0 μB, and metastable, as freeing carriers to a band gains 0.12 eV", "r²SCAN in the perfect crystal": "leaves electrons in a band"}, "−2": {"r²SCAN at the core": "3 Ga + 1 Sb at 2.39–2.70 Å, 0.0 μB", "r²SCAN in the perfect crystal": "leaves electrons in a band"}, "−3": {"r²SCAN at the core": "3 Ga + 1 Sb at 2.38–2.61 Å, 1.0 μB, but not stable while the clean core is neutral, so the core itself may hold these carriers", "r²SCAN in the perfect crystal": "not calculated"}}, "charge_levels": {"about": "Transitions between the charges that count, in eV above the perfect crystal's valence edge, so with no shallow, hydrogen-like ones. HSE06 has only the charges that r²SCAN makes stable, or nearly so, in or near its gap, at the core or in the crystal. The core's are given only within the window in which the clean core stays neutral, as judged by the clean array's bands and by opening a bond to trap two carriers. Here it's narrowed by a deeper trap, which separate runs found by relaxing a guest's charged form without the guest.", "r²SCAN": {"crystal's_gap": 0.42, "in_the_perfect_crystal": {"+1/0": 0.24}, "window": [0.07, 0.2], "at_the_core": "none found", "binding_eV_with_the_Fermi_level_at_the_window's_ends": [1.1, 1.49]}, "HSE06": {"crystal's_gap": 0.78, "in_the_perfect_crystal": {"+2/+1": 0.17, "+1/0": 0.43}, "window": [0.1, 0.42], "at_the_core": "none found", "binding_eV_with_the_Fermi_level_at_the_window's_ends": [0.61, 1.64]}}, "by_place": {"about": "r²SCAN's binding at each unlike place that it relaxed, with the charge 0 there and in the perfect crystal. It leaves out 4 where the defect didn't hold that charge or the other dislocation changed, which may be lower. In the crystal the guest has changed places with a neighbour, so a place where it has kept its site is omitted, unless that is the best. Where the guest has left its site, x and y are its own, and the volume is that site's.", "columns": ["x from the core's middle (Å)", "y", "the clean site's volume (% over the crystal's)", "nearest atoms", "binding (eV)"], "rows": [[3.1, -0.9, 5.1, "2 Ga + 2 Sb at 2.39–2.96 Å", 0.8], [-0.3, 2.6, 6.3, "3 Ga at 2.33–2.39 Å", 0.73], [-2.2, -4.4, -1.0, "3 Ga + 1 Sb at 2.42–2.59 Å", 0.51], [-1.0, 0.6, 2.3, "3 Sb at 2.49–2.62 Å", -0.02]]}, "structures_in_r²SCAN": {"about": "Of the main states. Atoms are given in Å from the guest, with z along the line, and at the core y normal to {111}. The crystal's nearest neighbours are 2.66 Å apart. A Löwdin charge depends on its basis, and suits only a comparison of the two places.", "clean_core": {"period_ang": 8.67, "in_8.67_ang_of_line": {"rings_of_3_4_5_or_7_atoms": {"5": 4, "7": 8}, "atoms_without_their_four_usual_neighbours": {"Sb bonded to 3 Ga and 1 Sb": 4}}, "shortest_and_longest_bonds_ang": {"Ga–Sb": [2.6, 2.78], "Sb–Sb": [2.91, 2.91]}, "least_and_greatest_bond_angle_deg": [95, 134]}, "at_the_core": {"ang_from_the_core's_middle": 3.8, "side": "the extra half-plane's (compressed)", "clean_site's_Voronoi_volume_percent_over_the_crystal's": 2.0, "clean_site's_neighbours": {"Sb": 4}, "electron's_potential_energy_at_the_clean_site_over_the_far_atoms'_eV": -0.34, "nearest_atoms": "3 Ga + 1 Sb at 2.39–2.70 Å", "ang_off_its_site": 4.37, "host_atoms_that_moved_over_0.3_bonds": 5, "Lowdin_charge_e": -0.08, "moment_added_to_the_cell_muB": 0.0, "charge_correction_eV": 0.14, "shape": "The guest has left its site and is bonded to Ga, as when it changes places with a neighbour. The clean site is the one that it has left.", "atoms": ["P 0.00 0.00 0.00", "Ga 1.03 0.88 1.97", "Ga 1.06 0.87 -1.96", "Ga 0.16 -2.45 0.02", "Sb -2.64 0.57 0.05", "Sb -2.67 -0.26 -2.68", "Sb -0.11 -0.23 -4.09", "Sb -2.27 -3.45 0.13", "Sb 3.56 0.03 2.13", "Sb 0.51 3.50 -2.18", "Sb 0.55 3.54 2.13", "Sb 3.58 0.01 -2.15", "Sb -0.07 0.00 4.18", "Sb 1.41 -3.51 2.14", "Sb 1.41 -3.57 -2.08", "Ga -0.75 4.45 -0.02", "Sb -3.27 3.47 -0.04"]}, "in_the_perfect_crystal": {"nearest_atoms": "3 Ga + 1 Sb at 2.41–2.78 Å", "ang_off_its_site": 3.0, "host_atoms_that_moved_over_0.3_bonds": 1, "Lowdin_charge_e": -0.08, "moment_added_to_the_cell_muB": 1.0, "guest's_Hirshfeld_moment_muB": 0.26, "charge_correction_eV": 0.04, "shape": "The guest has left its site and is bonded to Ga, as when it changes places with a neighbour.", "atoms": ["P 0.00 0.00 0.00", "Ga 2.34 0.58 0.00", "Ga -1.17 0.58 -2.03", "Ga -1.17 0.58 2.03", "Sb 0.00 -2.78 0.00", "Sb -1.24 3.23 -2.16", "Sb -1.24 3.23 2.16", "Sb 2.49 3.23 0.00", "Sb -3.69 -0.33 -2.13", "Sb 3.69 -0.32 -2.13", "Sb -3.69 -0.33 2.13", "Sb 3.69 -0.32 2.14", "Sb 0.00 -0.32 -4.28", "Sb 0.00 -0.32 4.28", "Sb 1.32 -3.96 -2.29", "Sb -2.64 -3.96 0.00", "Sb 1.32 -3.96 2.29"]}}, "notes_on_the_results": {"doubts": ["Atoms over two bonds from the defect moved by up to 1.8 Å, so the core has shifted or been rebuilt, and the value holds for one defect in each 17 Å of line.", "In r²SCAN the clean cell would itself take up charge at that Fermi level, so the neutral line isn't the true reference there.", "Our DFT code warned of gap_may_close in HSE06 and the dielectric-dependent r²SCAN hybrid."]}, "run_times": ["r²SCAN relaxation of the host alone in the dipole's cell, with a search for lower electronic states, in our DFT code (576 atoms): 64 s on one H100.", "a search of a defect's sites and shapes, with the learned potential PET-MAD, 2 runs (576 atoms): 126 to 195 s each on 16 vCPUs (AMD EPYC, Intel Xeon).", "r²SCAN relaxation of the defect in the dipole's cell, with a search for lower electronic states, in our DFT code, 62 runs (576 atoms): 63 to 209 s each on one H100.", "relaxations with a learned potential, and not DFT, 11 runs (576 atoms): 2 to 20 s each on one shared H100.", "r²SCAN relaxation of the host after the guest has left, in the dipole's cell, with a search for lower electronic states, in our DFT code, 8 runs (576 atoms): 66 to 132 s each on one H100.", "HSE06 single point of the defect in the dipole's cell, with a search for lower electronic states, in our DFT code, 6 runs (576 atoms): 143 to 161 s each on one H100.", "HSE06 single point of the host alone in the dipole's cell, with a search for lower electronic states, in our DFT code (576 atoms): 132 s on one H100.", "r²SCAN relaxation of carriers that the clean core traps, in the dipole's cell, with a search for lower electronic states, in our DFT code, 2 runs (576 atoms): 67 to 74 s each on one H100.", "HSE06 single point of carriers that the clean core traps, in the dipole's cell, with a search for lower electronic states, in our DFT code (576 atoms): 142 s on one H100.", "dielectric-dependent r²SCAN hybrid single point of the defect in the dipole's cell, with a search for lower electronic states, in our DFT code (576 atoms): 177 s on one H100.", "dielectric-dependent r²SCAN hybrid single point of the host alone in the dipole's cell, with a search for lower electronic states, in our DFT code (576 atoms): 180 s on one H100.", "r²SCAN relaxation of the host alone in the perfect supercell, with a search for lower electronic states, in our DFT code (576 atoms): 57 s on one H100.", "r²SCAN relaxation of the defect in the perfect supercell, with a search for lower electronic states, in our DFT code, 17 runs (576 atoms): 61 to 175 s each on one H100.", "HSE06 single point of the defect in the perfect supercell, with a search for lower electronic states, in our DFT code, 3 runs (576 atoms): 148 to 156 s each on one H100.", "HSE06 single point of the host alone in the perfect supercell, with a search for lower electronic states, in our DFT code (576 atoms): 136 s on one H100.", "dielectric-dependent r²SCAN hybrid single point of the defect in the perfect supercell, with a search for lower electronic states, in our DFT code (576 atoms): 182 s on one H100.", "dielectric-dependent r²SCAN hybrid single point of the host alone in the perfect supercell, with a search for lower electronic states, in our DFT code (576 atoms): 161 s on one H100."]}